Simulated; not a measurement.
{"formula": "Cs2AlF5", "space_group": "Pmn2_1", "property": "orbital make-up of the electronic states", "method": {"name": "r²SCAN, with Löwdin's projections of the states", "program": "our DFT code", "known_error": "In our tests on 61 crystals, our DFT code and VASP agreed within 0.05 eV on a centre and 1 point on a share nine times in ten, but another choice of orbitals often changes a share by 10 to 60% of itself, and typically moves a centre by 0.1 eV, or by 0.3 for an early metal's d and 0.7 for a metal's p."}, "notes": ["Our DFT code projects the states on free atoms' orbitals, made orthogonal by Löwdin's method, and our own script averages over energy, so counts and shares are approximate.", "A shell's centre is the mean energy of the middle 80% of its filled states, over all its element's atoms, and its marks are the means around their 10% and 90% points. Its count includes its share of the bonds, so a formally empty shell has one too.", "What a shell has below the lowest energy that is counted, as in the 2s bands of N, O and F, is left out, so its count can be short.", "Energies are from the valence-band top, and states are counted down to −12 eV, or −17 for Cs 5p. A shell may have gaps between its marks, so its centre is a mean and needn't be a level. Weight in a distant band can pull a mark far out, and the centre too.", "The shares of the highest filled and the lowest empty state are means over any states that are degenerate with them. Those within 0.3 eV can differ, since a flatter band nearby can outweigh that state.", "The empty d shell of Cs isn't projected on, so the other atoms' shares take in part of that weight.", "These states are calculated without spin–orbit coupling, which would split Cs 5p.", "The remaining notes are on the crystal's structure and ground state.", "The gap of a halide in r²SCAN is typically 25 to 35% too narrow, by our tests."], "caution": "Some of these results are doubtful; see the notes after them.", "structure": {"cell": {"a": 6.323, "b": 12.727, "c": 11.46}, "sites": [["Cs", "2a", 0, 0.0096, 0], ["Cs", "2a", 0, 0.2343, 0.3303], ["Cs", "2a", 0, 0.3537, 0.9554], ["Cs", "2a", 0, 0.5618, 0.682], ["Cs", "2a", 0, 0.6644, 0.0372], ["Cs", "2a", 0, 0.819, 0.3317], ["Al", "2a", 0, 0.0899, 0.6649], ["Al", "2a", 0, 0.5281, 0.3241], ["Al", "2a", 0, 0.8775, 0.6716], ["F", "2a", 0, 0.1574, 0.7973], ["F", "2a", 0, 0.4408, 0.1973], ["F", "2a", 0, 0.6184, 0.4459], ["F", "2a", 0, 0.8122, 0.8059], ["F", "2a", 0, 0.9809, 0.5493], ["F", "4b", 0.1867, 0.9849, 0.7282], ["F", "4b", 0.209, 0.1539, 0.5965], ["F", "4b", 0.2031, 0.6089, 0.2559], ["F", "4b", 0.2101, 0.8105, 0.607], ["F", "4b", 0.2032, 0.4479, 0.3924]], "relaxed_in": "r²SCAN", "starting_structure": "a measured one from the Crystallography Open Database"}, "values": {"filled_shells": {"Cs 5p": {"electrons_per_atom": 5.9, "centre_eV": -4.99, "lower_mark_eV": -5.6, "upper_mark_eV": -3.5}, "Al 3p": {"electrons_per_atom": 0.5, "centre_eV": -3.5, "lower_mark_eV": -5.3, "upper_mark_eV": -2.1}, "F 2p": {"electrons_per_atom": 5.7, "centre_eV": -1.94, "lower_mark_eV": -4.3, "upper_mark_eV": -0.4}}, "shares_within_0.3_eV_of_the_valence_band_top_percent": {"F 2p": 98, "the rest": 2}, "shares_within_0.3_eV_of_the_conduction_band_bottom_percent": {"F 2p": 1, "Al 3p": 1, "the rest": 98}, "shares_of_the_highest_filled_state_percent": {"F 2p": 96, "the rest": 4}, "shares_of_the_lowest_empty_state_percent": {"the rest": 99}}, "ground_state": {"method": "r²SCAN", "program": "our DFT code", "energy_above_hull_meV_per_atom": 0, "magnetic_order": "none"}, "notes_on_the_results": {"notes": ["The highest energy at which Cs 5p holds most of the states is −4.38 eV, and the next band begins 0.35 eV above that.", "The rest of the states lies in shells that aren't named, such as most elements' outer s, or in no orbital, as between the atoms. At the conduction-band bottom it is so large that the named shells are a poor description. Most metals' empty p shells aren't projected on, so their neighbours' counts and shares take in part of that weight."]}, "run_times": {"this_property": ["Our DFT code, r²SCAN single point with density of states (48 atoms, 36 k-points, 225-point k-mesh for the density of states): 4.0 min on 16 vCPUs (AMD EPYC)."]}}